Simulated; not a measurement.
{"formula": "AgB3O5", "space_group": "Pna2_1", "property": "dielectric response", "method": {"name": "r²SCAN perturbation theory, at 0 K", "program": "dft", "known_error": "In our tests against measurements, in r²SCAN, electronic permittivities under 5, in transition metals' compounds, were typically 10% off (4 crystals), and static ones under 20 were 4% off (85, mostly measured at room temperature)."}, "notes": ["The indices and the reflectance, at normal incidence, hold well below the gap and above the vibrations, and the polarisability is by Clausius and Mossotti's relation. A single permittivity is a mean over directions, and the single index and the reflectance follow from the mean electronic permittivity. The principal indices are listed lowest first, and the birefringence is their spread.", "Tensors have x along a and y in the plane of a and b, and a Born tensor is that of the atom at its site's listed position, with a row for each direction of the field. An element's sites are numbered in the structure's order.", "The listed frequencies are harmonic, at Γ and transverse, with each degenerate set given once. Stability away from Γ wasn't calculated.", "The static permittivity is for a cell that keeps its shape, so it leaves out any part from a piezoelectric strain.", "The remaining notes are on the crystal's structure and ground state.", "r²SCAN puts Cu's and Ag's filled d levels too high, so such a compound's gap is typically 0.8 to 1.5 eV too narrow, and can close."], "values": {"static_permittivity": 7.47, "electronic_permittivity": 3.27, "ionic_permittivity": 4.2, "refractive_index": 1.81, "principal_refractive_indices": [1.773, 1.818, 1.836], "birefringence": 0.062, "reflectance_below_the_gap": 0.083, "electronic_polarisability_Å3_per_formula_unit": 8.58, "static_permittivity_tensor": [[7.83, 0, 0], [0, 6.69, 0], [0, 0, 7.9]], "electronic_permittivity_tensor": [[3.31, 0, 0], [0, 3.37, 0], [0, 0, 3.14]], "born_charges_e": [{"site": "Ag", "mean": 1.38, "tensor": [[1.41, -0.18, 0.04], [-0.08, 1.5, -0.12], [0.02, -0.04, 1.24]]}, {"site": "B1", "mean": 2.51, "tensor": [[2.35, 0.16, -0.05], [0.08, 2.54, -0.03], [-0.16, 0.15, 2.66]]}, {"site": "B2", "mean": 2.23, "tensor": [[2.58, -0.11, 0.31], [-0.18, 2.94, 0.54], [0.33, 0.53, 1.17]]}, {"site": "B3", "mean": 2.66, "tensor": [[2.91, -0.06, -0.32], [-0.01, 2.62, 0.05], [-0.17, 0.03, 2.46]]}, {"site": "O1", "mean": -1.71, "tensor": [[-2.03, -0.24, -0.45], [-0.27, -1.85, -0.37], [-0.39, -0.3, -1.25]]}, {"site": "O2", "mean": -1.84, "tensor": [[-1.84, 0.17, -0.3], [0.27, -1.59, -0.51], [-0.27, -0.45, -2.08]]}, {"site": "O3", "mean": -1.75, "tensor": [[-1.76, -0.14, 0.58], [-0.1, -1.66, 0.13], [0.65, 0.1, -1.83]]}, {"site": "O4", "mean": -1.75, "tensor": [[-1.95, -0.49, -0.59], [-0.52, -2.06, -0.52], [-0.54, -0.52, -1.26]]}, {"site": "O5", "mean": -1.72, "tensor": [[-1.65, 0.2, -0.15], [0.25, -2.43, -0.41], [-0.18, -0.4, -1.1]]}], "infrared_active_frequencies_cm-1": [72, 78, 78, 84, 89, 90, 98, 115, 142, 157, 179, 197, 220, 220, 229, 246, 263, 264, 281, 309, 325, 332, 359, 366, 372, 392, 403, 445, 472, 501, 539, 557, 558, 575, 585, 587, 602, 618, 625, 634, 644, 649, 650, 657, 671, 678, 732, 736, 741, 759, 765, 803, 818, 833, 859, 884, 910, 912, 958, 968, 977, 982, 992, 1056, 1103, 1109, 1152, 1159, 1174, 1212, 1216, 1233, 1301, 1335, 1352, 1371, 1394, 1471], "permittivity_that_each_adds": [0.06, 0.15, 0.73, 0.0, 0.24, 0.12, 0.02, 0.41, 0.22, 0.2, 0.0, 0.02, 0.02, 0.0, 0.0, 0.01, 0.01, 0.0, 0.0, 0.0, 0.0, 0.0, 0.01, 0.0, 0.0, 0.02, 0.01, 0.0, 0.0, 0.0, 0.02, 0.01, 0.0, 0.01, 0.0, 0.06, 0.07, 0.0, 0.0, 0.03, 0.0, 0.31, 0.03, 0.15, 0.0, 0.01, 0.01, 0.02, 0.02, 0.0, 0.0, 0.0, 0.01, 0.09, 0.01, 0.01, 0.07, 0.03, 0.07, 0.0, 0.0, 0.0, 0.3, 0.06, 0.02, 0.16, 0.01, 0.05, 0.03, 0.01, 0.02, 0.01, 0.07, 0.0, 0.07, 0.0, 0.04, 0.01], "other_optical_frequencies_cm-1": [55, 93, 99, 139, 207, 242, 281, 338, 413, 430, 514, 539, 583, 600, 631, 650, 657, 734, 770, 816, 910, 1056, 1104, 1131, 1232, 1368, 1488], "highest_polar_longitudinal_frequency_cm-1": 1485}, "structure": {"cell": {"a": 10.349, "b": 8.317, "c": 3.874}, "sites": [["Ag", "4a", 0.0776, 0.0877, 0], ["B", "4a", 0.028, 0.3981, 0.4226], ["B", "4a", 0.1636, 0.7447, 0.1554], ["B", "4a", 0.1861, 0.4584, 0.9647], ["O", "4a", 0.035, 0.7448, 0.0617], ["O", "4a", 0.0727, 0.5072, 0.7214], ["O", "4a", 0.1324, 0.3518, 0.2137], ["O", "4a", 0.2058, 0.8882, 0.2849], ["O", "4a", 0.2352, 0.6095, 0.1166]], "relaxed_in": "r²SCAN", "starting_structure": "a calculated one from the Materials Project"}, "ground_state": {"method": "r²SCAN", "program": "dft", "energy_above_hull_meV_per_atom": 7, "magnetic_order": "none"}, "notes_on_the_results": {"notes": ["Of the 4.20 that the ions add to the mean permittivity, 0.73 comes from the vibration at 78 cm⁻¹ (kinetic energy 62% Ag, 27% O and 11% B) and 0.41 from that at 115 cm⁻¹ (66% Ag and 25% O). The lowest vibration that adds 0.1 or more is at 78 cm⁻¹ (90% Ag), and adds 0.15. The polar vibrations' mean frequency, weighted by what each adds and taken over inverse squares, is 129 cm⁻¹.", "The lowest optical vibration's kinetic energy is 99% Ag, and the highest one's 68% B and 32% O.", "The remaining notes are on the crystal's structure and ground state.", "The crystal lies 7 meV per atom above another structure of this formula, one built by analogy with a form of LiB₃O₅, in space group Pna2_1 too but 11% larger in volume."]}, "run_times": {"this_property": ["r²SCAN DFPT Γ-point phonons, permittivity and Born charges with their ground state (36 atoms, 60 k-points, further k-points of its own for the field's response): 3.3 min on 16 vCPUs (AMD EPYC)."]}}